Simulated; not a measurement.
{"formula": "Ba2Cr4GeSe10", "space_group": "P-1", "property": "magnetic ground state among collinear orders", "method": {"name": "r²SCAN+rVV10", "program": "dft", "known_error": "On insulators without a U in our tests, it told rightly whether a magnet has a net moment or is an antiferromagnet in 124 of 135, missed measured ordered moments by 0.4 μB on average, and gave an order to 9 of 22 that really have none. Its competing phases and elements may have used any of our builds. Put on one zero, their energies agreed within 0.13 meV per atom in nine of ten, but about one magnetic run in fifty ended in another state."}, "notes": ["The moments are spins alone, and a site's is that within a sphere whose radius is about 0.4 of its atom's shortest bond.", "A label such as Cr1 counts that element's sites, in the structure's order.", "Without a U, the gap in r²SCAN+rVV10 of a compound with moments on an open d shell can be several times too narrow."], "caution": "Some of these results are doubtful; see the notes after them.", "structure": {"cell": {"a": 7.137, "b": 9.612, "c": 12.782, "alpha": 108.43, "beta": 97.99, "gamma": 89.85}, "sites": [["Ba", "2i", 0.211, 0.4206, 0.3247], ["Ba", "2i", 0.2698, 0.1455, 0.579], ["Cr", "2i", 0.0917, 0.0147, 0.8796], ["Cr", "2i", 0.113, 0.3399, 0.9859], ["Cr", "2i", 0.3743, 0.6641, 0.0101], ["Cr", "2i", 0.4032, 0.9836, 0.1176], ["Ge", "2i", 0.2731, 0.7518, 0.5907], ["Se", "2i", 0.0235, 0.8898, 0.6679], ["Se", "2i", 0.0986, 0.5189, 0.8821], ["Se", "2i", 0.1474, 0.1476, 0.0866], ["Se", "2i", 0.1652, 0.812, 0.153], ["Se", "2i", 0.2276, 0.7778, 0.4115], ["Se", "2i", 0.2772, 0.5132, 0.6019], ["Se", "2i", 0.3365, 0.1905, 0.852], ["Se", "2i", 0.352, 0.8528, 0.908], ["Se", "2i", 0.3997, 0.4804, 0.1102], ["Se", "2i", 0.4417, 0.1083, 0.3317]], "relaxed_in": "r²SCAN+rVV10", "starting_structure": "a calculated one from the Open Quantum Materials Database"}, "values": {"magnetic_order": "antiferromagnetic", "kind_of_order_is_decided_in_this_method": true, "net_moment_μB_per_formula_unit": 0.0, "site_moments_μB": {"Cr1": [2.78, -2.78], "Cr2": [2.78, -2.78], "Cr3": [2.81, -2.81], "Cr4": [2.81, -2.81], "Se2": [0.04, -0.04], "Se8": [0.08, -0.08], "Se9": [0.11, -0.11]}, "list_of_orders": [{"order": "spins opposed in all of the Cr3–Cr4 pairs at 3.05 Å, none of the Cr2–Cr2 pairs at 3.48 Å, all of the Cr3–Cr4 pairs at 4.57 Å, all of the Cr1–Cr3 pairs at 4.57 Å, all of the Cr2–Cr4 pairs at 4.61 Å and all of the Cr1–Cr1 pairs at 9.45 Å", "energy_meV_per_magnetic_atom": -9.2}, {"order": "spins opposed in all of the Cr3–Cr4 pairs at 3.05 Å, none of the Cr2–Cr2 pairs at 3.48 Å, all of the Cr3–Cr4 pairs at 4.57 Å, all of the Cr1–Cr3 pairs at 4.57 Å, all of the Cr2–Cr4 pairs at 4.61 Å and none of the Cr1–Cr1 pairs at 9.45 Å", "energy_meV_per_magnetic_atom": -9.1}, {"order": "the ground state's order (spins opposed in all of the Cr3–Cr4 pairs at 3.05 Å, all of the Cr2–Cr2 pairs at 3.48 Å, all of the Cr3–Cr4 pairs at 4.57 Å, all of the Cr1–Cr3 pairs at 4.57 Å, all of the Cr2–Cr4 pairs at 4.61 Å and none of the Cr1–Cr1 pairs at 9.45 Å)", "energy_meV_per_magnetic_atom": -5.9}, {"order": "parallel spins", "energy_meV_per_magnetic_atom": 0}]}, "ground_state": {"method": "r²SCAN+rVV10", "program": "dft", "energy_above_hull_meV_per_atom": 0}, "notes_on_the_results": {"notes": ["By their coarse meshes of k-points, the list's energies can be several meV off.", "Spins are opposed in all of the Cr3–Cr4 pairs at 2.94 Å and in all of the Cr1–Cr2 pairs at 2.98 Å.", "This is the lowest state found from 47 collinear starts. The list's distances and energies, per Cr, are from rougher runs with fewer k-points, on the structure relaxed from parallel spins. With the two compared states relaxed and with the full k-points, this state lies 20 meV per Cr below parallel spins. The order that is lowest in the list ends 2.4 meV per Cr above this one. The list leaves out further states, from −5.7 up.", "This order ends lower than in the list, after a relaxation that shifts atoms by up to 0.06 Å."]}}